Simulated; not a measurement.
{"material": "amorphous SiO₂/largely crystalline HfO₂ with an oxide layer of 75% Ga and 25% W", "family": "dipole layers between amorphous silica and largely crystalline hafnia", "design": {"dopant": "W", "codopant": "Ga", "share": 75}, "added_cations_1e14_per_cm2": {"Ga": 5.44, "W": 1.81}, "method": "Learned potentials made this structure. NEP89 quenched the two films, and PET-MAD relaxed them, and then, with every mass set to 25 u, melted the middle of the stack at 5000 K, held it at 3200 K for 4.5 ps, cooled it to 1400 K in 9 ps and then to 100 K, and relaxed it. r²SCAN at 500 eV (PAW, Γ point, dipole correction) then relaxed it for up to 12 steps, towards 0.12 eV/Å. Atoms tagged 0 stayed where the potentials put them, and those tagged 2 moved as one body. The undoped stacks' and crystalline oxides' values were calculated beforehand in the DFT code, with the same PAW files. A threshold shift is the vacuum step of a blank, which is the same stack with a layer of HfO₂, less this stack's.", "check_against_measurements": "This method missed its check: for six elements, differences between mean shifts were 0.32 V off, where 0.25 was allowed and predicting no change gives 0.44. That supports a large change's direction, and not its size. The other quantities are unchecked. No measured shift was compared for Ga. No measured shift was compared for W.", "limits": "There is no silicon channel, gate metal or fixed charge, and the layer was put at the interface by hand. The potentials have no explicit long-range electrostatics. PET-MAD's energies favour large dipoles more than r²SCAN's do, so it probably exaggerates differences between layers. The slab's free faces can set its gap. The melt's height is fixed by an assumed volume for each oxide, which the added thickness mostly repeats.", "note": "This is one small glass. Its step scatters from glass to glass by 0.6 to 1.2 V, depending on the layer, so only the mean of many is a prediction. A state's shares are as the DFT code divides it among the atoms, and another division would give other shares.", "zero_of_the_shifts": "The blank only adds HfO₂ to HfO₂, which should shift nothing, yet its vacuum step lies 0.26 ± 0.05 V from that of the stack with no layer, for an unknown cause. So the zero of these shifts is unsure by about that much, and those from the blank were mostly more negative than the measured ones.", "threshold_shift_of_all_cells_V": {"mean": 0.185, "standard_error": 0.071, "cells": 127, "mean_from_the_stack_with_no_layer": 0.453}, "r2SCAN": {"vacuum_step_hafnia_less_silica_eV": -0.716, "slab_gap_eV": 2.897, "highest_filled_state_shares": {"O": 0.96, "Si": 0.0, "Hf": 0.04, "Ga": 0.0, "W": 0.0}, "lowest_empty_state_shares": {"O": 0.39, "Si": 0.01, "Hf": 0.02, "Ga": 0.0, "W": 0.57}, "threshold_shift_V": -1.114, "largest_force_left_eV_per_angstrom": 0.725, "dopants": {"Ga": {"effective_coordination_number": 3.74, "oxygen_bond_angstrom": 1.832, "share_of_its_oxygens_on_Si": 0.35, "share_of_its_oxygens_on_Hf": 0.41}, "W": {"effective_coordination_number": 5.66, "oxygen_bond_angstrom": 1.91, "share_of_its_oxygens_on_Si": 0.45, "share_of_its_oxygens_on_Hf": 0.36}}, "Si_O_Si_bridges": 41, "oxygens_on_one_Si": 14, "O_O_bonds": 0}, "structure_from_the_learned_potentials": {"cell_angstrom": [10.5, 10.5, 29.0], "elements": "O O Si O O Si O O O O Si Si O Si O O Si Si Si O Si O O O Si Si O O O O Si Si O O O O Si O O O O O Si O Si Si O Si O O O O Si O O O O O O O O Si O Si Si Si O O Si O O O O O Hf O O O O O O Hf Hf Hf Hf O Hf Hf O O O O O O O Hf O Hf O O O O O O Hf O Hf Hf O O Hf O Hf O O O O O Hf Hf Hf O O Hf O O O Hf O O O Hf Hf O O Hf O O O O Hf Hf O O O O O Ga O O Ga Ga W O O Ga Ga O O O Ga O O O W O O", "tags": "10011100110111100111001010010100011010000001010000110001011001111111010121122121211112211111222221211221122211222122111111112222111221221211222211111111111111111111111", "positions_angstrom": [[1.225, 0.778, 12.291], [4.109, 6.675, 7.486], [1.584, 4.051, 8.009], [6.467, 8.019, 11.765], [7.333, 5.718, 10.943], [4.476, 3.092, 11.337], [2.352, 7.379, 5.733], [8.678, 5.124, 7.626], [3.847, 2.621, 9.918], [9.979, 1.577, 10.487], [1.629, 8.667, 6.453], [6.937, 6.554, 12.251], [3.225, 7.068, 13.08], [1.262, 8.283, 9.661], [6.325, 0.034, 12.137], [1.655, 8.47, 8.08], [7.398, 9.168, 8.542], [2.819, 8.42, 12.233], [7.32, 9.39, 11.576], [3.032, 10.038, 17.233], [3.836, 0.393, 6.311], [2.869, 3.189, 7.541], [3.798, 9.641, 12.603], [0.127, 3.354, 7.845], [2.244, 0.756, 16.474], [7.943, 5.652, 6.262], [7.91, 9.407, 5.442], [0.458, 6.88, 9.827], [6.96, 10.434, 7.622], [2.606, 8.222, 10.634], [5.672, 6.67, 7.906], [6.789, 10.482, 6.001], [5.194, 10.15, 5.761], [0.407, 9.543, 10.29], [1.078, 6.03, 12.141], [5.534, 3.272, 6.667], [0.714, 5.458, 10.625], [0.074, 8.82, 5.965], [6.182, 8.06, 8.601], [6.534, 6.389, 6.574], [7.602, 4.289, 5.39], [2.514, 9.981, 6.059], [3.943, 3.288, 6.312], [4.433, 0.112, 10.316], [9.007, 8.393, 6.168], [4.752, 0.256, 11.9], [3.984, 0.674, 7.916], [2.973, 6.073, 6.48], [8.116, 2.613, 7.293], [3.692, 1.853, 5.557], [1.953, 0.942, 9.68], [1.663, 4.549, 9.607], [9.042, 3.619, 8.141], [3.614, 4.779, 5.658], [7.008, 1.477, 5.357], [5.971, 3.542, 10.889], [8.846, 6.849, 5.615], [3.801, 4.319, 12.151], [5.717, 5.904, 13.144], [8.65, 8.45, 7.766], [5.913, 5.393, 8.874], [3.538, 1.106, 9.403], [8.695, 9.416, 12.346], [0.73, 0.605, 10.693], [0.979, 1.118, 13.884], [6.802, 4.575, 9.977], [9.982, 4.528, 10.985], [8.131, 3.611, 9.573], [7.038, 2.917, 6.127], [7.687, 9.651, 10.022], [1.665, 5.462, 7.231], [4.441, 1.792, 12.329], [0.672, 5.893, 23.637], [9.979, 9.422, 20.043], [1.375, 4.016, 19.035], [8.312, 7.634, 21.628], [5.592, 0.639, 21.823], [10.014, 0.411, 14.229], [8.357, 2.382, 23.582], [1.823, 4.325, 16.932], [0.667, 2.393, 23.642], [3.506, 0.48, 19.123], [1.237, 7.748, 19.425], [3.627, 8.0, 16.555], [3.843, 3.958, 16.669], [0.665, 9.396, 23.643], [7.064, 4.134, 23.21], [5.852, 7.755, 19.616], [4.187, 5.989, 15.606], [2.032, 1.947, 19.422], [6.921, 0.956, 15.181], [5.179, 5.896, 20.064], [8.312, 4.131, 21.624], [8.356, 9.379, 23.588], [5.591, 4.139, 21.82], [1.814, 7.644, 23.214], [0.342, 0.641, 21.826], [0.41, 0.658, 19.304], [3.062, 7.65, 21.627], [8.686, 0.613, 18.457], [10.371, 7.925, 18.027], [8.312, 0.63, 21.63], [5.591, 7.642, 21.822], [7.164, 2.774, 19.295], [0.241, 3.814, 15.805], [0.34, 7.643, 21.827], [4.476, 2.389, 22.109], [7.063, 7.634, 23.213], [3.442, 4.162, 18.738], [4.786, 2.051, 19.977], [1.812, 0.644, 23.217], [8.361, 5.878, 23.583], [9.728, 2.388, 22.111], [5.653, 4.101, 17.463], [5.915, 2.387, 23.637], [3.108, 9.395, 23.587], [2.255, 5.095, 14.232], [10.026, 2.463, 19.809], [5.352, 4.007, 19.37], [8.702, 8.852, 18.501], [8.745, 2.614, 18.108], [7.164, 9.358, 19.84], [2.727, 7.464, 18.262], [6.614, 0.779, 19.72], [3.063, 4.142, 21.624], [3.113, 5.894, 23.578], [3.11, 2.397, 23.586], [9.73, 5.888, 22.111], [1.305, 8.554, 12.949], [5.005, 9.072, 15.655], [0.931, 5.763, 19.834], [9.726, 9.39, 22.114], [7.061, 0.634, 23.214], [5.259, 7.452, 17.718], [5.919, 5.887, 23.634], [4.48, 5.89, 22.105], [2.036, 7.495, 15.342], [0.342, 4.138, 21.826], [7.595, 7.132, 18.728], [1.916, 9.811, 19.589], [1.817, 4.141, 23.212], [4.475, 9.391, 22.112], [5.914, 9.387, 23.64], [3.062, 0.648, 21.63], [4.544, 3.686, 14.641], [8.269, 6.597, 13.08], [10.122, 4.039, 17.834], [6.891, 7.223, 16.917], [9.033, 2.662, 16.012], [4.619, 9.474, 20.003], [6.228, 10.251, 16.292], [10.033, 9.22, 13.443], [1.274, 6.692, 13.921], [5.656, 0.475, 18.017], [0.804, 0.957, 17.264], [8.806, 6.471, 14.75], [9.264, 2.953, 11.436], [10.13, 7.775, 14.526], [3.26, 2.01, 16.736], [7.606, 8.975, 16.751], [8.386, 1.662, 14.5], [10.388, 5.444, 14.737], [7.638, 5.962, 15.954], [0.902, 2.646, 14.335], [4.142, 5.212, 13.853], [2.052, 0.406, 14.887], [8.526, 2.697, 13.021]]}, "structure_after_r2SCAN": {"cell_angstrom": [10.5, 10.5, 29.0], "elements": "O O Si O O Si O O O O Si Si O Si O O Si Si Si O Si O O O Si Si O O O O Si Si O O O O Si O O O O O Si O Si Si O Si O O O O Si O O O O O O O O Si O Si Si Si O O Si O O O O O Hf O O O O O O Hf Hf Hf Hf O Hf Hf O O O O O O O Hf O Hf O O O O O O Hf O Hf Hf O O Hf O Hf O O O O O Hf Hf Hf O O Hf O O O Hf O O O Hf Hf O O Hf O O O O Hf Hf O O O O O Ga O O Ga Ga W O O Ga Ga O O O Ga O O O W O O", "tags": "10011100110111100111001010010100011010000001010000110001011001111111010121122121211112211111222221211221122211222122111111112222111221221211222211111111111111111111111", "positions_angstrom": [[1.651, 0.673, 12.222], [4.109, 6.675, 7.486], [1.584, 4.051, 8.009], [6.819, 8.096, 11.875], [7.518, 5.871, 10.72], [4.675, 3.09, 11.269], [2.352, 7.379, 5.733], [8.678, 5.124, 7.626], [4.055, 2.642, 9.846], [10.196, 1.54, 10.6], [1.629, 8.667, 6.453], [7.307, 6.589, 12.131], [3.611, 7.002, 12.932], [1.426, 8.268, 9.675], [6.588, 0.128, 12.069], [1.655, 8.47, 8.08], [7.398, 9.168, 8.542], [3.159, 8.359, 12.122], [7.616, 9.476, 11.593], [4.001, 9.736, 16.921], [3.836, 0.393, 6.311], [2.869, 3.189, 7.541], [4.153, 9.564, 12.51], [0.127, 3.354, 7.845], [3.106, 0.451, 16.259], [7.943, 5.652, 6.262], [7.91, 9.407, 5.442], [0.628, 6.88, 9.903], [6.96, 10.434, 7.622], [2.85, 8.209, 10.53], [5.672, 6.67, 7.906], [6.789, 10.482, 6.001], [5.194, 10.15, 5.761], [0.607, 9.52, 10.34], [1.407, 5.92, 12.149], [5.534, 3.272, 6.667], [0.89, 5.449, 10.658], [0.074, 8.82, 5.965], [6.182, 8.06, 8.601], [6.534, 6.389, 6.574], [7.602, 4.289, 5.39], [2.514, 9.981, 6.059], [3.943, 3.288, 6.312], [4.633, 0.134, 10.256], [9.007, 8.393, 6.168], [5.009, 0.265, 11.825], [3.984, 0.674, 7.916], [2.973, 6.073, 6.48], [8.116, 2.613, 7.293], [3.692, 1.853, 5.557], [2.103, 0.976, 9.657], [1.751, 4.508, 9.6], [9.042, 3.619, 8.141], [3.614, 4.779, 5.658], [7.008, 1.477, 5.357], [6.165, 3.603, 10.912], [8.846, 6.849, 5.615], [3.977, 4.33, 12.032], [6.11, 5.838, 12.964], [8.65, 8.45, 7.766], [5.913, 5.393, 8.874], [3.682, 1.126, 9.402], [9.004, 9.587, 12.358], [0.961, 0.573, 10.718], [1.569, 0.922, 13.84], [6.922, 4.631, 9.93], [10.099, 4.586, 11.001], [8.225, 3.63, 9.568], [7.038, 2.917, 6.127], [7.842, 9.636, 9.996], [1.665, 5.462, 7.231], [4.618, 1.784, 12.25], [1.952, 5.372, 23.398], [11.092, 8.87, 19.757], [2.354, 3.558, 18.901], [9.592, 7.113, 21.389], [6.872, 0.118, 21.584], [10.588, 0.268, 14.22], [9.637, 1.862, 23.343], [2.725, 4.025, 16.806], [1.947, 1.872, 23.403], [4.612, -0.023, 18.985], [2.139, 7.276, 19.179], [4.411, 7.692, 16.382], [4.711, 3.619, 16.455], [1.945, 8.875, 23.404], [8.344, 3.613, 22.97], [6.939, 7.245, 19.34], [4.787, 5.799, 15.458], [3.156, 1.408, 19.189], [7.588, 0.771, 15.027], [6.331, 5.365, 19.796], [9.592, 3.611, 21.385], [9.636, 8.858, 23.349], [6.871, 3.618, 21.58], [3.094, 7.123, 22.975], [1.622, 0.12, 21.587], [1.521, 0.148, 19.143], [4.342, 7.129, 21.388], [9.669, 0.153, 18.318], [11.323, 7.375, 17.736], [9.592, 0.11, 21.391], [6.871, 7.121, 21.582], [8.192, 2.323, 19.028], [1.074, 3.717, 15.714], [1.62, 7.123, 21.588], [5.756, 1.869, 21.87], [8.343, 7.114, 22.974], [4.402, 3.695, 18.542], [5.904, 1.545, 19.765], [3.092, 0.123, 22.978], [9.641, 5.357, 23.344], [11.008, 1.867, 21.872], [6.543, 3.63, 17.169], [7.195, 1.866, 23.398], [4.388, 8.874, 23.348], [2.708, 5.026, 14.223], [11.2, 1.989, 19.627], [6.349, 3.494, 19.08], [9.695, 8.384, 18.16], [9.83, 2.152, 17.987], [8.289, 8.838, 19.62], [3.586, 6.958, 17.97], [7.728, 0.25, 19.474], [4.343, 3.621, 21.384], [4.393, 5.373, 23.339], [4.39, 1.876, 23.346], [11.01, 5.367, 21.872], [1.679, 8.475, 12.886], [6.186, 8.43, 15.512], [1.852, 5.306, 19.688], [11.006, 8.87, 21.875], [8.341, 0.113, 22.975], [6.025, 7.201, 17.62], [7.199, 5.367, 23.394], [5.76, 5.37, 21.866], [2.592, 7.442, 15.253], [1.622, 3.618, 21.586], [8.501, 6.763, 18.193], [3.019, 9.276, 19.343], [3.097, 3.62, 22.973], [5.755, 8.87, 21.873], [7.194, 8.866, 23.401], [4.342, 0.127, 21.391], [5.085, 3.57, 14.324], [8.723, 6.548, 12.823], [11.09, 3.69, 17.76], [7.458, 7.218, 16.42], [9.888, 2.447, 15.953], [5.794, 9.004, 19.803], [7.132, 9.952, 16.099], [10.372, 9.114, 13.364], [1.724, 6.648, 13.907], [6.606, 0.011, 17.828], [1.704, 0.564, 17.132], [9.262, 6.146, 14.457], [9.605, 2.966, 11.519], [10.525, 7.604, 14.372], [4.093, 1.729, 16.338], [8.607, 8.768, 16.456], [9.068, 1.569, 14.493], [10.904, 5.326, 14.733], [7.98, 5.766, 15.569], [1.604, 2.453, 14.284], [4.564, 5.124, 13.689], [2.698, 0.13, 14.703], [9.057, 2.8, 13.174]]}, "run_times": ["melt and quench of 2 cells with the learned potential PET-MAD, 64 runs (167 atoms): 2,090 to 6,713 s each on 4 vCPUs (AMD EPYC, Intel Xeon).", "r²SCAN relaxation, 127 runs (167 atoms): 114 to 1,337 s each on 16 vCPUs (AMD EPYC, Intel Xeon).", "HSE06 single point, 4 runs (167 atoms): 432 to 1,443 s each on 16 vCPUs (AMD EPYC, Intel Xeon)."]}